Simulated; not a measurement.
{"formula": "NaP", "space_group": "P2_12_12_1", "property": "infrared spectrum", "method": {"name": "r²SCAN, from the harmonic vibrations at Γ and the Born charges", "program": "dft", "known_error": "In our tests of r²SCAN on 200 measured infrared and Raman lines of 41 crystals, half of the frequencies were within 1.6% and nine in ten within 7%, soft ones worst, but no intensity was compared with a measurement."}, "notes": ["By symmetry, the optical modes are 12A, seen in Raman spectra alone; and 11B1 + 11B2 + 11B3, seen in both Raman and infrared spectra.", "Only a few kinds of bond are examined in naming a mode's motion, so it may also stretch others.", "The lines are at their harmonic, transverse frequencies. Stability away from Γ wasn't calculated. Intensities are areas, averaged over directions and for a mole of the formula as it's written. A relative one has the largest as 100, and is null where symmetry forbids the line. Brackets give the direction of the field that is absorbed. Only the main shares of the kinetic energy are given.", "The remaining notes are on the crystal's structure and ground state.", "The gap in r²SCAN is typically 20 to 30% too narrow, by our tests."], "caution": "Some of these results are doubtful; see the notes after them.", "structure": {"cell": {"a": 5.605, "b": 6.02, "c": 10.084}, "sites": [["Na", "4a", 0.1149, 0.1125, 0.4185], ["Na", "4a", 0.1557, 0.3349, 0.7843], ["P", "4a", 0.1121, 0.5566, 0.5338], ["P", "4a", 0.1543, 0.1798, 0.1166]], "relaxed_in": "r²SCAN", "starting_structure": "a measured one from the Crystallography Open Database"}, "values": {"infrared_active_lines": 33, "strongest_line_cm-1": 181, "its_intensity_km_per_mol": 61.3, "total_intensity_km_per_mol": 301, "highest_polar_longitudinal_frequency_cm-1": 397, "lines": [{"frequency_cm-1": 51, "symmetry": "B1 (∥ c)", "relative_intensity": 3, "raman_active": true, "kinetic_energy": "P 59%, Na 41%"}, {"frequency_cm-1": 59, "symmetry": "A", "relative_intensity": null, "raman_active": true, "kinetic_energy": "Na 90%"}, {"frequency_cm-1": 66, "symmetry": "B2 (∥ b)", "relative_intensity": 34, "raman_active": true, "kinetic_energy": "Na 80%, P 20%"}, {"frequency_cm-1": 82, "symmetry": "A", "relative_intensity": null, "raman_active": true, "kinetic_energy": "P 78%, Na 22%"}, {"frequency_cm-1": 99, "symmetry": "B3 (∥ a)", "relative_intensity": 3, "raman_active": true, "kinetic_energy": "P 56%, Na 44%"}, {"frequency_cm-1": 99, "symmetry": "A", "relative_intensity": null, "raman_active": true, "kinetic_energy": "P 56%, Na 44%"}, {"frequency_cm-1": 104, "symmetry": "B3 (∥ a)", "relative_intensity": 28, "raman_active": true, "kinetic_energy": "Na 69%, P 31%"}, {"frequency_cm-1": 117, "symmetry": "B1 (∥ c)", "relative_intensity": 2, "raman_active": true, "kinetic_energy": "Na 87%"}, {"frequency_cm-1": 123, "symmetry": "A", "relative_intensity": null, "raman_active": true, "kinetic_energy": "Na 89%"}, {"frequency_cm-1": 126, "symmetry": "B2 (∥ b)", "relative_intensity": 0, "raman_active": true, "kinetic_energy": "Na 74%, P 26%"}, {"frequency_cm-1": 137, "symmetry": "A", "relative_intensity": null, "raman_active": true, "kinetic_energy": "Na 92%"}, {"frequency_cm-1": 137, "symmetry": "B1 (∥ c)", "relative_intensity": 28, "raman_active": true, "kinetic_energy": "Na 75%, P 25%"}, {"frequency_cm-1": 141, "symmetry": "B3 (∥ a)", "relative_intensity": 2, "raman_active": true, "kinetic_energy": "Na 98%"}, {"frequency_cm-1": 141, "symmetry": "B2 (∥ b)", "relative_intensity": 0, "raman_active": true, "kinetic_energy": "Na 92%"}, {"frequency_cm-1": 154, "symmetry": "B1 (∥ c)", "relative_intensity": 13, "raman_active": true, "kinetic_energy": "Na 90%"}, {"frequency_cm-1": 155, "symmetry": "B2 (∥ b)", "relative_intensity": 3, "raman_active": true, "kinetic_energy": "P 69%, Na 31%"}, {"frequency_cm-1": 162, "symmetry": "A", "relative_intensity": null, "raman_active": true, "kinetic_energy": "Na 78%, P 22%"}, {"frequency_cm-1": 167, "symmetry": "B3 (∥ a)", "relative_intensity": 5, "raman_active": true, "kinetic_energy": "Na 97%"}, {"frequency_cm-1": 168, "symmetry": "B1 (∥ c)", "relative_intensity": 17, "raman_active": true, "kinetic_energy": "Na 76%, P 24%"}, {"frequency_cm-1": 171, "symmetry": "B3 (∥ a)", "relative_intensity": 2, "raman_active": true, "kinetic_energy": "Na 71%, P 29%"}, {"frequency_cm-1": 173, "symmetry": "B2 (∥ b)", "relative_intensity": 0, "raman_active": true, "kinetic_energy": "Na 86%"}, {"frequency_cm-1": 175, "symmetry": "B1 (∥ c)", "relative_intensity": 8, "raman_active": true, "kinetic_energy": "Na 77%, P 23%"}, {"frequency_cm-1": 177, "symmetry": "A", "relative_intensity": null, "raman_active": true, "kinetic_energy": "Na 85%"}, {"frequency_cm-1": 181, "symmetry": "B2 (∥ b)", "relative_intensity": 100, "raman_active": true, "kinetic_energy": "Na 73%, P 27%"}, {"frequency_cm-1": 183, "symmetry": "B2 (∥ b)", "relative_intensity": 6, "raman_active": true, "kinetic_energy": "Na 88%"}, {"frequency_cm-1": 189, "symmetry": "B3 (∥ a)", "relative_intensity": 23, "raman_active": true, "kinetic_energy": "Na 52%, P 48%"}, {"frequency_cm-1": 197, "symmetry": "B3 (∥ a)", "relative_intensity": 94, "raman_active": true, "kinetic_energy": "Na 64%, P 36%"}, {"frequency_cm-1": 205, "symmetry": "A", "relative_intensity": null, "raman_active": true, "kinetic_energy": "P 59%, Na 41%"}, {"frequency_cm-1": 205, "symmetry": "B1 (∥ c)", "relative_intensity": 41, "raman_active": true, "kinetic_energy": "Na 68%, P 32%"}, {"frequency_cm-1": 213, "symmetry": "A", "relative_intensity": null, "raman_active": true, "kinetic_energy": "P 60%, Na 40%"}, {"frequency_cm-1": 229, "symmetry": "B3 (∥ a)", "relative_intensity": 4, "raman_active": true, "kinetic_energy": "Na 59%, P 41%"}, {"frequency_cm-1": 248, "symmetry": "B2 (∥ b)", "relative_intensity": 5, "raman_active": true, "kinetic_energy": "P 88%"}, {"frequency_cm-1": 248, "symmetry": "B1 (∥ c)", "relative_intensity": 0, "raman_active": true, "kinetic_energy": "P 84%, Na 16%"}, {"frequency_cm-1": 259, "symmetry": "B1 (∥ c)", "relative_intensity": 47, "raman_active": true, "kinetic_energy": "P 75%, Na 25%"}, {"frequency_cm-1": 260, "symmetry": "B2 (∥ b)", "relative_intensity": 2, "raman_active": true, "kinetic_energy": "P 80%, Na 20%"}, {"frequency_cm-1": 265, "symmetry": "B3 (∥ a)", "relative_intensity": 0, "raman_active": true, "kinetic_energy": "P 99%"}, {"frequency_cm-1": 276, "symmetry": "A", "relative_intensity": null, "raman_active": true, "kinetic_energy": "P 87%"}, {"frequency_cm-1": 351, "symmetry": "B3 (∥ a)", "relative_intensity": 0, "raman_active": true, "kinetic_energy": "P 99%", "motion": "stretches P–P"}, {"frequency_cm-1": 356, "symmetry": "A", "relative_intensity": null, "raman_active": true, "kinetic_energy": "P 96%", "motion": "stretches P–P"}, {"frequency_cm-1": 372, "symmetry": "B2 (∥ b)", "relative_intensity": 8, "raman_active": true, "kinetic_energy": "P 99%", "motion": "stretches P–P"}, {"frequency_cm-1": 378, "symmetry": "B1 (∥ c)", "relative_intensity": 0, "raman_active": true, "kinetic_energy": "P 98%", "motion": "stretches P–P"}, {"frequency_cm-1": 386, "symmetry": "A", "relative_intensity": null, "raman_active": true, "kinetic_energy": "P 99%", "motion": "stretches P–P"}, {"frequency_cm-1": 387, "symmetry": "B3 (∥ a)", "relative_intensity": 0, "raman_active": true, "kinetic_energy": "P 99%", "motion": "stretches P–P"}, {"frequency_cm-1": 396, "symmetry": "B2 (∥ b)", "relative_intensity": 4, "raman_active": true, "kinetic_energy": "P 99%", "motion": "stretches P–P"}, {"frequency_cm-1": 396, "symmetry": "B1 (∥ c)", "relative_intensity": 5, "raman_active": true, "kinetic_energy": "P 99%", "motion": "stretches P–P"}]}, "ground_state": {"method": "r²SCAN", "program": "dft", "energy_above_hull_meV_per_atom": 0, "magnetic_order": "none"}, "notes_on_the_results": {"notes": ["The second strongest line, at 197 cm⁻¹, is 94% as strong as the strongest, so a small error could make them change places.", "The Born charges, as means over directions and each element's atoms, are 1.13 for Na and −1.13 for P. A line's dipole needn't follow from the mean Born charges, since their principal values run from −1.43 to −0.67 for P."]}, "run_times": {"this_property": ["r²SCAN DFPT Γ-point phonons, permittivity and Born charges with their ground state (16 atoms, 64 k-points, further k-points of its own for the field's response): 80 s on 16 vCPUs (AMD EPYC)."]}}